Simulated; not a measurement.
{"material": "amorphous SiO₂/largely crystalline HfO₂ with an oxide layer of 75% Ga and 25% Sc", "family": "dipole layers between amorphous silica and largely crystalline hafnia", "design": {"dopant": "Sc", "codopant": "Ga", "share": 75}, "added_cations_1e14_per_cm2": {"Ga": 5.44, "Sc": 1.81}, "method": "Learned potentials made this structure. NEP89 quenched the two films, and PET-MAD relaxed them, and then, with every mass set to 25 u, melted the middle of the stack at 5000 K, held it at 3200 K for 4.5 ps, cooled it to 1400 K in 9 ps and then to 100 K, and relaxed it. r²SCAN at 500 eV (PAW, Γ point, dipole correction) then relaxed it for up to 12 steps, towards 0.12 eV/Å. Atoms tagged 0 stayed where the potentials put them, and those tagged 2 moved as one body. The undoped stacks' and crystalline oxides' values were calculated beforehand in the DFT code, with the same PAW files. A threshold shift is the vacuum step of a blank, which is the same stack with a layer of HfO₂, less this stack's.", "check_against_measurements": "This method missed its check: for six elements, differences between mean shifts were 0.32 V off, where 0.25 was allowed and predicting no change gives 0.44. That supports a large change's direction, and not its size. The other quantities are unchecked. No measured shift was compared for Ga. Measured with Sc alone, in other stacks: −0.05 V for a whole film of its oxide, with fixed charge taken out (Adachi et al., ECS Transactions 11(4), 157, 2007).", "limits": "There is no silicon channel, gate metal or fixed charge, and the layer was put at the interface by hand. The potentials have no explicit long-range electrostatics. PET-MAD's energies favour large dipoles more than r²SCAN's do, so it probably exaggerates differences between layers. The slab's free faces can set its gap. The melt's height is fixed by an assumed volume for each oxide, which the added thickness mostly repeats.", "note": "This is one small glass. Its step scatters from glass to glass by 0.6 to 1.2 V, depending on the layer, so only the mean of many is a prediction. A state's shares are as the DFT code divides it among the atoms, and another division would give other shares.", "zero_of_the_shifts": "The blank only adds HfO₂ to HfO₂, which should shift nothing, yet its vacuum step lies 0.26 ± 0.05 V from that of the stack with no layer, for an unknown cause. So the zero of these shifts is unsure by about that much, and those from the blank were mostly more negative than the measured ones.", "threshold_shift_of_all_cells_V": {"mean": 0.043, "standard_error": 0.068, "cells": 127, "mean_from_the_stack_with_no_layer": 0.308}, "r2SCAN": {"vacuum_step_hafnia_less_silica_eV": -0.686, "slab_gap_eV": 3.807, "highest_filled_state_shares": {"O": 0.95, "Si": 0.0, "Hf": 0.03, "Ga": 0.01, "Sc": 0.01}, "lowest_empty_state_shares": {"O": 0.53, "Si": 0.05, "Hf": 0.09, "Ga": 0.23, "Sc": 0.11}, "threshold_shift_V": -0.731, "largest_force_left_eV_per_angstrom": 0.112, "dopants": {"Ga": {"effective_coordination_number": 4.11, "oxygen_bond_angstrom": 1.872, "share_of_its_oxygens_on_Si": 0.41, "share_of_its_oxygens_on_Hf": 0.59}, "Sc": {"effective_coordination_number": 4.79, "oxygen_bond_angstrom": 2.098, "share_of_its_oxygens_on_Si": 0.36, "share_of_its_oxygens_on_Hf": 0.64}}, "Si_O_Si_bridges": 42, "oxygens_on_one_Si": 12, "O_O_bonds": 0}, "structure_from_the_learned_potentials": {"cell_angstrom": [10.5, 10.5, 29.0], "elements": "O O O O O O Si O O O O O Si Si O O Si O O Si O O Si Si O O O Si O Si Si O O O O O Si O O O Si O O Si Si Si O Si Si Si Si Si O O Si Si O O O O O Si O O Si O O O O O O O Hf O Hf Hf O Hf Hf Hf O Hf O O O O O O O Hf Hf O Hf Hf O O O O Hf O O O Hf O O O O Hf O O O O O Hf O O O Hf Hf Hf O Hf O O O Hf Hf O O O O O O O O O O Hf Hf O O O Hf O Ga Ga O O O O Sc O O Ga O O O Sc Ga Ga O O Ga O", "tags": "11011101000011110100001111110101011001101010001011111001111110011000000121112121222212212121211121221121211211122111211112222122112212222121112211111111111111111111", "positions_angstrom": [[8.864, 2.914, 11.928], [0.244, 9.697, 10.863], [5.738, 10.232, 6.439], [4.021, 5.354, 10.946], [1.652, 4.69, 11.834], [4.262, 0.588, 10.887], [6.43, 6.566, 7.667], [9.776, 6.237, 11.893], [1.25, 0.537, 7.552], [0.655, 1.933, 5.432], [3.642, 8.702, 6.877], [6.142, 5.999, 9.189], [4.73, 1.675, 11.987], [4.903, 6.477, 10.161], [10.054, 1.337, 9.218], [4.528, 7.612, 13.697], [0.728, 7.141, 8.068], [2.21, 1.77, 9.642], [9.621, 7.134, 5.521], [8.644, 1.46, 8.406], [10.139, 5.967, 7.826], [3.02, 0.403, 5.759], [3.267, 4.439, 12.066], [9.218, 9.613, 11.281], [5.955, 5.422, 13.51], [8.322, 0.414, 11.36], [8.462, 8.272, 10.648], [0.575, 5.56, 12.679], [0.461, 9.756, 5.326], [5.785, 6.95, 12.954], [0.999, 1.764, 8.589], [3.748, 2.944, 11.764], [2.16, 6.698, 7.416], [0.946, 7.426, 9.647], [6.295, 2.079, 11.732], [4.944, 6.432, 6.953], [1.363, 0.512, 5.936], [7.768, 2.285, 9.535], [7.097, 9.265, 15.015], [7.773, 0.113, 8.18], [3.236, 0.481, 9.664], [8.379, 9.39, 6.01], [9.345, 8.781, 12.767], [7.14, 9.61, 7.067], [4.124, 10.233, 6.816], [3.674, 7.267, 7.588], [4.464, 1.043, 13.437], [10.28, 2.947, 6.416], [8.676, 7.402, 12.018], [4.936, 4.817, 14.63], [1.498, 8.673, 10.531], [7.798, 1.971, 11.135], [3.309, 4.285, 17.795], [0.056, 8.493, 7.473], [9.87, 8.713, 6.02], [6.86, 10.354, 16.158], [7.436, 7.296, 13.058], [2.326, 8.17, 11.767], [3.576, 4.672, 13.677], [10.231, 4.522, 13.707], [0.159, 1.906, 13.707], [9.252, 5.818, 6.469], [8.962, 2.128, 6.954], [5.628, 7.255, 11.366], [9.487, 2.958, 13.453], [9.746, 4.379, 5.825], [3.961, 7.389, 9.183], [6.796, 8.162, 7.73], [7.65, 5.815, 6.875], [4.055, 0.388, 8.31], [0.745, 3.134, 7.732], [2.416, 9.619, 9.638], [5.147, 6.708, 22.144], [8.772, 4.216, 19.397], [5.024, 0.438, 18.392], [8.452, 5.725, 18.114], [5.146, 2.824, 23.617], [6.838, 8.306, 19.539], [3.397, 4.12, 23.247], [0.633, 8.744, 16.22], [1.647, 2.824, 23.619], [6.898, 9.371, 23.244], [10.397, 0.341, 21.858], [6.897, 2.87, 21.662], [5.394, 0.622, 16.155], [5.149, 8.076, 23.615], [5.147, 0.016, 23.669], [1.471, 5.386, 16.116], [3.395, 2.869, 21.662], [1.656, 5.612, 18.401], [3.397, 9.37, 23.244], [1.518, 9.437, 19.384], [6.895, 4.12, 23.247], [10.497, 2.938, 19.528], [3.671, 9.558, 17.968], [1.491, 0.036, 16.627], [3.397, 0.342, 21.855], [6.866, 1.823, 18.14], [8.645, 6.706, 22.145], [10.4, 8.12, 21.658], [9.834, 9.234, 17.722], [8.622, 1.768, 20.022], [10.397, 9.368, 23.246], [1.693, 1.717, 20.035], [3.398, 5.592, 21.858], [5.258, 9.546, 19.872], [5.123, 1.778, 20.023], [1.646, 6.706, 22.142], [8.538, 9.506, 19.808], [0.712, 3.697, 17.759], [10.417, 1.317, 18.284], [8.647, 8.075, 23.616], [8.646, 0.017, 23.674], [6.866, 3.18, 19.566], [5.494, 3.323, 15.145], [2.026, 9.113, 14.636], [10.398, 2.868, 21.665], [8.644, 0.446, 18.371], [10.3, 8.254, 19.511], [3.38, 3.084, 19.577], [4.844, 5.658, 15.983], [5.148, 1.457, 22.144], [3.398, 8.119, 21.66], [1.647, 5.266, 23.67], [5.146, 5.266, 23.671], [5.058, 5.695, 18.027], [1.647, 1.456, 22.146], [8.648, 2.825, 23.619], [5.133, 6.989, 19.906], [6.82, 6.942, 17.966], [8.643, 5.266, 23.673], [6.896, 5.592, 21.857], [1.582, 7.011, 20.001], [6.9, 8.121, 21.659], [1.646, 8.074, 23.614], [6.899, 0.344, 21.856], [1.648, 0.015, 23.672], [3.4, 8.331, 19.494], [10.396, 4.12, 23.248], [3.285, 6.84, 18.083], [5.093, 4.3, 19.607], [8.594, 6.945, 19.936], [8.649, 1.457, 22.148], [10.395, 5.592, 21.859], [4.428, 1.797, 15.065], [2.09, 3.626, 16.466], [3.338, 1.629, 18.131], [1.305, 6.567, 13.664], [2.646, 2.263, 15.377], [1.691, 4.302, 19.945], [7.478, 3.07, 16.187], [10.409, 6.692, 18.016], [6.79, 4.394, 17.766], [2.699, 7.865, 13.5], [6.803, 9.722, 17.718], [8.257, 2.943, 14.451], [10.08, 9.929, 15.07], [1.293, 0.635, 14.73], [1.738, 0.525, 18.398], [10.27, 5.555, 15.429], [8.886, 4.783, 16.357], [8.085, 0.92, 16.28], [8.754, 8.758, 14.562], [9.721, 7.352, 15.34]]}, "structure_after_r2SCAN": {"cell_angstrom": [10.5, 10.5, 29.0], "elements": "O O O O O O Si O O O O O Si Si O O Si O O Si O O Si Si O O O Si O Si Si O O O O O Si O O O Si O O Si Si Si O Si Si Si Si Si O O Si Si O O O O O Si O O Si O O O O O O O Hf O Hf Hf O Hf Hf Hf O Hf O O O O O O O Hf Hf O Hf Hf O O O O Hf O O O Hf O O O O Hf O O O O O Hf O O O Hf Hf Hf O Hf O O O Hf Hf O O O O O O O O O O Hf Hf O O O Hf O Ga Ga O O O O Sc O O Ga O O O Sc Ga Ga O O Ga O", "tags": "11011101000011110100001111110101011001101010001011111001111110011000000121112121222212212121211121221121211211122111211112222122112212222121112211111111111111111111", "positions_angstrom": [[8.767, 2.97, 11.94], [0.166, 9.702, 10.811], [5.738, 10.232, 6.439], [3.967, 5.351, 10.911], [1.576, 4.723, 11.854], [4.242, 0.588, 10.895], [6.43, 6.566, 7.667], [9.731, 6.299, 11.963], [1.25, 0.537, 7.552], [0.655, 1.933, 5.432], [3.642, 8.702, 6.877], [6.142, 5.999, 9.189], [4.68, 1.706, 11.978], [4.89, 6.465, 10.163], [10.054, 1.345, 9.212], [4.437, 7.702, 13.69], [0.728, 7.141, 8.068], [2.21, 1.765, 9.635], [9.621, 7.134, 5.521], [8.644, 1.46, 8.406], [10.139, 5.967, 7.826], [3.02, 0.403, 5.759], [3.196, 4.454, 12.035], [9.152, 9.632, 11.27], [5.889, 5.515, 13.636], [8.283, 0.454, 11.322], [8.39, 8.279, 10.672], [0.524, 5.592, 12.743], [0.461, 9.756, 5.326], [5.71, 7.013, 13.006], [0.999, 1.764, 8.589], [3.688, 2.963, 11.723], [2.16, 6.698, 7.416], [0.937, 7.425, 9.647], [6.242, 2.102, 11.704], [4.944, 6.432, 6.953], [1.363, 0.512, 5.936], [7.76, 2.31, 9.51], [6.899, 9.285, 15.041], [7.773, 0.113, 8.18], [3.227, 0.471, 9.666], [8.379, 9.39, 6.01], [9.266, 8.856, 12.781], [7.14, 9.61, 7.067], [4.124, 10.233, 6.816], [3.674, 7.267, 7.588], [4.405, 1.111, 13.439], [10.28, 2.947, 6.416], [8.617, 7.45, 12.064], [4.803, 4.866, 14.664], [1.442, 8.692, 10.536], [7.747, 2.007, 11.116], [3.039, 4.302, 17.84], [0.056, 8.493, 7.473], [9.87, 8.713, 6.02], [6.595, 10.361, 16.187], [7.368, 7.373, 13.104], [2.213, 8.234, 11.823], [3.518, 4.698, 13.633], [10.133, 4.558, 13.745], [0.063, 1.947, 13.674], [9.252, 5.818, 6.469], [8.962, 2.128, 6.954], [5.591, 7.219, 11.396], [9.387, 3.002, 13.467], [9.746, 4.379, 5.825], [3.961, 7.389, 9.183], [6.796, 8.162, 7.73], [7.65, 5.815, 6.875], [4.055, 0.388, 8.31], [0.745, 3.134, 7.732], [2.395, 9.617, 9.65], [4.821, 6.748, 22.186], [8.494, 4.22, 19.424], [4.72, 0.455, 18.416], [8.146, 5.743, 18.174], [4.821, 2.864, 23.66], [6.521, 8.326, 19.583], [3.071, 4.16, 23.29], [0.418, 8.844, 16.262], [1.321, 2.865, 23.662], [6.572, 9.411, 23.287], [10.071, 0.381, 21.901], [6.571, 2.91, 21.705], [5.125, 0.626, 16.17], [4.824, 8.116, 23.658], [4.821, 0.057, 23.712], [1.211, 5.379, 16.179], [3.069, 2.91, 21.705], [1.361, 5.631, 18.427], [3.071, 9.411, 23.287], [1.205, 9.462, 19.421], [6.569, 4.16, 23.29], [10.2, 2.961, 19.569], [3.344, 9.58, 18.012], [1.219, 0.147, 16.665], [3.071, 0.382, 21.898], [6.553, 1.815, 18.18], [8.319, 6.747, 22.188], [10.075, 8.161, 21.701], [9.568, 9.24, 17.746], [8.289, 1.786, 20.061], [10.072, 9.408, 23.289], [1.399, 1.737, 20.081], [3.072, 5.633, 21.901], [4.953, 9.579, 19.899], [4.809, 1.798, 20.056], [1.321, 6.746, 22.185], [8.227, 9.515, 19.837], [0.458, 3.647, 17.782], [10.11, 1.309, 18.373], [8.322, 8.116, 23.659], [8.321, 0.057, 23.717], [6.565, 3.176, 19.597], [5.364, 3.364, 15.158], [1.877, 9.167, 14.706], [10.072, 2.908, 21.708], [8.34, 0.456, 18.419], [9.996, 8.262, 19.541], [3.086, 3.112, 19.624], [4.588, 5.665, 16.023], [4.822, 1.497, 22.187], [3.072, 8.16, 21.703], [1.321, 5.306, 23.713], [4.821, 5.306, 23.714], [4.772, 5.704, 18.078], [1.321, 1.497, 22.189], [8.322, 2.866, 23.662], [4.819, 7.017, 19.954], [6.51, 6.952, 18.02], [8.318, 5.306, 23.716], [6.57, 5.633, 21.9], [1.266, 7.035, 20.033], [6.575, 8.161, 21.702], [1.321, 8.115, 23.656], [6.574, 0.385, 21.9], [1.322, 0.056, 23.715], [3.088, 8.347, 19.537], [10.07, 4.16, 23.292], [2.988, 6.853, 18.134], [4.802, 4.324, 19.653], [8.278, 6.961, 19.972], [8.323, 1.498, 22.191], [10.069, 5.633, 21.902], [4.263, 1.856, 15.061], [1.858, 3.614, 16.522], [3.04, 1.663, 18.169], [1.283, 6.579, 13.718], [2.484, 2.32, 15.372], [1.378, 4.326, 19.975], [7.286, 3.105, 16.19], [10.094, 6.671, 18.066], [6.516, 4.395, 17.807], [2.592, 7.938, 13.563], [6.505, 9.72, 17.736], [8.182, 2.957, 14.496], [9.884, 10.002, 15.081], [1.138, 0.679, 14.748], [1.442, 0.566, 18.463], [10.025, 5.597, 15.49], [8.604, 4.858, 16.375], [7.813, 0.936, 16.328], [8.567, 8.815, 14.566], [9.583, 7.413, 15.311]]}, "run_times": ["melt and quench of 2 cells with the learned potential PET-MAD, 64 runs (164 atoms): 2,055 to 5,384 s each on 4 vCPUs (AMD EPYC, Intel Xeon).", "r²SCAN relaxation, 128 runs (164 atoms): 103 to 858 s each on 16 vCPUs (AMD EPYC, Intel Xeon).", "HSE06 single point, 4 runs (164 atoms): 388 to 704 s each on 16 vCPUs (AMD EPYC, Intel Xeon)."]}